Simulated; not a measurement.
{"formula": "NiB2O4", "space_group": "C2/c", "property": "relaxed structure and formation energy", "method": {"name": "r²SCAN+U (U = 2.4 eV on Ni)", "program": "dft", "known_error": "On oxides and halides with a U in our tests, it missed measured formation enthalpies by 0.03 eV per atom and volumes by 1% on average. Its competing phases and elements may have used any of our builds. Put on one zero, their energies agreed within 0.13 meV per atom in nine of ten, but about one magnetic run in fifty ended in another state."}, "notes": ["A learned potential took the relaxation's first steps, and DFT finished it. No distortion of lower symmetry was looked for, except any that an order of spins or orbitals brings, so the crystal may be unstable against one.", "The hull is built from a list of measured and predicted phases of these elements, in the same method. Most of those were relaxed by a learned potential and then loosely by DFT, which in a few left the potential's cell as it was.", "The energies of the metals with a U, and of O₂, F₂ and Cl₂, each have a shift that is fitted to measured formation enthalpies.", "A label such as O1 counts that element's sites, in the structure's order.", "The measured crystal that matches it was made under high pressure, and may be only metastable at normal pressure.", "The formation energy is relative to Ni's fitted energy, α-rhombohedral B and O₂'s fitted energy.", "Our list of phases has no other structure of this formula, so none was compared.", "Its gap is called direct or indirect in the zone of the magnetic cell, which is twice as large as the crystal's primitive cell and folds its bands.", "In our tests on oxides of divalent Mn or Ni, the gap in r²SCAN with a U was mostly too narrow, by up to 1.8 eV.", "r²SCAN+U can choose the wrong magnetic order, or give one to a crystal that really has none."], "structure": {"cell": {"a": 9.259, "b": 5.526, "c": 4.424, "beta": 108.31}, "sites": [["Ni", "4e", 0, 0.1528, 0.25], ["B", "8f", 0.1851, 0.3923, 0.872], ["O", "8f", 0.1372, 0.4096, 0.5299], ["O", "8f", 0.1443, 0.1498, 0.9806]], "relaxed_in": "r²SCAN+U (U = 2.4 eV on Ni)", "before_relaxation": {"source": "a measured one from the Crystallography Open Database", "space_group": "C2/c", "cell": {"a": 9.246, "b": 5.523, "c": 4.429, "beta": 108.3}, "sites": [["Ni", "4e", 0, 0.153, 0.25], ["B", "8f", 0.1849, 0.3923, 0.8717], ["O", "8f", 0.1366, 0.409, 0.5287], ["O", "8f", 0.1436, 0.1491, 0.9805]]}}, "values": {"formation_energy_eV_per_atom": -2.259, "energy_above_hull_meV_per_atom": 0, "band_gap_eV": 4.05, "gap_is_direct": true, "least_direct_gap_eV": 4.05, "density_g_per_cm3": 4.46, "volume_Å3_per_atom": 7.67, "magnetic_order": "antiferromagnetic", "kind_of_order_is_decided_in_this_method": true, "net_moment_μB_per_formula_unit": 0.0, "dimensions_of_bonding": 3, "is_polar": false, "nearest_neighbours_Å": {"B–O": 1.44, "Ni–O": 2.04}, "neighbours": {"Ni": "6 O (2 at 2.04, 2 at 2.05 and 2 at 2.18 Å) [NiO₆ octahedron, angles 80 to 98°]", "B": "4 O (2 at 1.44, 1 at 1.51 and 1 at 1.53 Å)", "O1": "2 B at 1.44 Å (121° apart) and 1 Ni at 2.04 Å", "O2": "2 B at 1.51 and 1.53 Å (87° apart) and 2 Ni at 2.05 and 2.18 Å"}, "shortest_distances_of_other_pairs_Å": {"Ni–Ni": 2.78}, "lowest_mixture_of_other_formulas": [{"formula": "NiB4O7", "space_group": "P6_522", "share_of_atoms": 0.686, "formation_energy_eV_per_atom": -2.418, "structure_is_from": "OQMD"}, {"formula": "Ni3(BO3)2", "space_group": "Pnnm", "share_of_atoms": 0.314, "formation_energy_eV_per_atom": -1.901, "structure_is_from": "the Materials Project"}], "energy_above_that_mixture_meV_per_atom": -3}, "measured": ["Measured at an unlisted temperature: a = 9.246 Å, b = 5.523 Å, c = 4.429 Å and β = 108.30° (Angew. Chem. Int. ed., 2007; COD 1510786). That crystal was made under high pressure. The relaxed volume is 0.1% larger. In the measured cell, the relaxed fractional coordinates put every atom within 0.01 Å of its measured place."], "notes_on_the_results": {"notes": ["Through its 6 O, Ni shares edges with 2 Ni, and corners with 12 B. Through its 4 O, B shares an edge with 1 B, and corners with 6 Ni and 2 B (B–O–B 121°).", "The relaxed crystal is itself among the listed phases, one from the Materials Project, and the Materials Project or the COD lists a sample in its space group.", "Occupations of the d shells' natural orbitals, out of 1 for each spin, with U = 2.4 eV on Ni: Ni, majority 1.00 × 5 and minority 1.00 × 3, 0.14, 0.12."]}, "run_times": {"relaxation_and_ground_state": ["The learned potential PET-OMat, first guess at the structure, which DFT may not use (14 atoms): 8 s on 4 vCPUs (AMD EPYC).", "r²SCAN+U single point, 9 runs: from 8 s (14 atoms, 80 k-points, spin-polarised) to 19 s (28 atoms, 40 k-points, spin-polarised, light settings) on 4 vCPUs (AMD EPYC), summing to 1.8 min.", "r²SCAN+U single point, 8 runs (spin-polarised): from 6 s (28 atoms, 40 k-points, light settings) to 16 s (28 atoms, 216 k-points) on 16 vCPUs (AMD EPYC), summing to 68 s.", "r²SCAN+U relaxation (14 atoms, 80 k-points, spin-polarised, 6 steps): 9 s on 16 vCPUs (AMD EPYC).", "r²SCAN+U single point with band energies, 3 runs (28 atoms, 216 k-points, spin-polarised): from 15 s (bands at 10 k-points) to 40 s (bands at 121 k-points) on 16 vCPUs (AMD EPYC), summing to 72 s.", "Together these used 47 vCPU-minutes."]}}